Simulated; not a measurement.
{"formula": "Y3Te2Se", "space_group": "C2/m", "property": "relaxed structure and formation energy", "method": {"name": "r²SCAN+rVV10", "program": "dft"}, "notes": ["A learned potential took the relaxation's first steps, and DFT finished it. No distortion of lower symmetry was looked for, except any that an order of spins or orbitals brings, so the crystal may be unstable against one.", "The values with spin–orbit coupling rest on a further run, with no atom moved. All the others leave it out.", "The hull is built from a list of measured and predicted phases of these elements, in the same method. Most of those were relaxed by a learned potential and then loosely by DFT, which in a few left the potential's cell as it was.", "In our tests the cohesive energies of 22 transition metals missed by 0.4 eV per atom on average, and a compound carries its elements' errors in proportion.", "The states at the Fermi level are averaged over about 0.1 eV.", "A label such as Y1 counts that element's sites, in the structure's order.", "The formation energy is relative to hcp Y (ferromagnetic in r²SCAN+rVV10, unlike the real metal; the moments lower that metal by about 40 meV per Y atom), trigonal Te and trigonal Se.", "Our list of phases has no other structure of this formula, so none was compared."], "values": {"formation_energy_eV_per_atom": -1.715, "energy_above_hull_meV_per_atom": 44, "cohesive_energy_eV_per_atom": 5.17, "band_gap_eV": 0.0, "states_at_fermi_level_per_eV_per_atom": 0.38, "unenhanced_sommerfeld_coefficient_mJ_per_K2_per_mol_of_atoms": 0.89, "density_g_per_cm3": 6.12, "volume_Å3_per_atom": 27.19, "magnetic_order": "none", "formation_energy_with_spin_orbit_eV_per_atom": -1.708, "band_gap_with_spin_orbit_eV": 0.0, "states_at_fermi_level_with_spin_orbit_per_eV_per_atom": 0.38, "dimensions_of_bonding": 3, "is_polar": false, "nearest_neighbours_Å": {"Y–Se": 2.83, "Y–Te": 3.02}, "neighbours": {"Y1": "2 Se at 2.83 Å, 4 Te (2 at 3.02 and 2 at 3.16 Å) and 1 Y at 3.67 Å [YSe₂Te₄ octahedron, angles 80 to 99°]", "Y2": "2 Se at 2.83 and 2.84 Å and 4 Te at 3.04 to 3.18 Å [YSe₂Te₄ octahedron, angles 83 to 96°]", "Te1": "6 Y (2 at 3.02 and 4 at 3.17 Å)", "Te2": "6 Y (2 at 3.02 and 4 at 3.04 Å)", "Te3": "6 Y (2 at 3.06, 2 at 3.16 and 2 at 3.18 Å)", "Se": "6 Y (4 at 2.83 and 2 at 2.84 Å)"}, "lowest_mixture_of_other_formulas": [{"formula": "Y2TeSe", "space_group": "P6_3/mmc", "share_of_atoms": 0.667, "formation_energy_eV_per_atom": -1.85, "structure_is_by_analogy": true}, {"formula": "YTe", "space_group": "P6_3/mmc", "share_of_atoms": 0.333, "formation_energy_eV_per_atom": -1.578, "structure_is_by_analogy": true}], "energy_above_that_mixture_meV_per_atom": 44}, "structure": {"cell": {"a": 7.339, "b": 12.755, "c": 7.389, "beta": 109.37}, "sites": [["Y", "4i", 0.2159, 0, 0.7157], ["Y", "8j", 0.2474, 0.1765, 0.2751], ["Te", "2a", 0, 0, 0], ["Te", "2d", 0, 0.5, 0.5], ["Te", "4g", 0, 0.3411, 0], ["Se", "4h", 0, 0.1691, 0.5]], "relaxed_in": "r²SCAN+rVV10", "before_relaxation": {"source": "a calculated one from the Alexandria database", "space_group": "C2/m", "cell": {"a": 7.389, "b": 12.805, "c": 7.441, "beta": 109.31}, "sites": [["Y", "4i", 0.2155, 0, 0.7151], ["Y", "8j", 0.2466, 0.1768, 0.2749], ["Te", "2a", 0, 0, 0], ["Te", "2d", 0, 0.5, 0.5], ["Te", "4g", 0, 0.3419, 0], ["Se", "4h", 0, 0.1693, 0.5]]}}, "notes_on_the_results": {"notes": ["Through its 4 Te and 2 Se, each Y shares edges with 12 Y, and corners with 6 Y (Y–Se/Te–Y 172 to 180°).", "The YTe in the mixture lies 35 meV per atom below a measured form, which is in space group Fm-3m (COD 9008769).", "No lower state came from starting with parallel spins."], "on_the_method": {"known_error": "On compounds with a large volume per atom in our tests, it missed measured formation enthalpies by 0.06 eV per atom and volumes by 1.7% on average. Its competing phases and elements may have used any of our builds. Put on one zero, their energies agreed within 0.13 meV per atom in nine of ten, but about one magnetic run in fifty ended in another state."}}, "run_times": {"relaxation_and_ground_state": ["The learned potential PET-MAD, first guess at the structure, which DFT may not use (12 atoms): 17 s on 4 vCPUs (AMD EPYC).", "r²SCAN+rVV10 single point (12 atoms, 3×3×3 k-mesh, spin-polarised): 20 s on 4 vCPUs (AMD EPYC).", "r²SCAN+rVV10 single point, 4 runs (12 atoms): from 8 s (108 k-points, light settings) to 17 s (108 k-points, spin-polarised, light settings) on 16 vCPUs (AMD EPYC), summing to 48 s.", "r²SCAN+rVV10 relaxation (12 atoms, 5×5×5 k-mesh, 5 steps): 16 s on 16 vCPUs (AMD EPYC).", "r²SCAN+rVV10 single point with band energies (12 atoms, 135 k-points, bands at 241 k-points): 23 s on 16 vCPUs (AMD EPYC).", "r²SCAN+rVV10 single point with density of states (12 atoms, 4×4×4 k-mesh, 8×8×8 k-mesh for the density of states): 13 s on 16 vCPUs (AMD EPYC).", "r²SCAN+rVV10+SOC single point with density of states (12 atoms, 4×4×4 k-mesh, 8×8×8 k-mesh for the density of states): 57 s on 16 vCPUs (AMD EPYC).", "Together these used 44 vCPU-minutes."]}}